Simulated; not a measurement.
{"formula": "Ba2MgRuO6", "space_group": "Fm-3m", "property": "electric field gradients and quadrupole couplings", "method": {"name": "r²SCAN", "program": "dft", "known_error": "In our tests on 74 crystals, none a known magnet or with a U, 83 quadrupole couplings lay typically 10% from the measured ones, but small ones can be far off, and in four salts with nearly degenerate d orbitals Fe's Mössbauer splittings were mostly 1.6 to 3 times too large."}, "notes": ["The gradients are for atoms at rest. Vzz is the tensor's principal value of largest size. A coupling is the size of eQVzz/h, for the isotope's tabulated quadrupole moment Q (Stone, IAEA, INDC(NDS)-0833, 2021).", "The gradients are those of the magnetic state, whose order, uneven filling of the orbitals or slight distortion can give a site a gradient or an asymmetry that the structure's symmetry forbids. Where it makes a site's atoms differ, the largest is given. An NQR line leaves out the hyperfine field of that order, which would split it.", "The remaining notes are on the crystal's structure and ground state.", "Without a U, r²SCAN can turn an insulating oxide or halide with moments into a metal.", "r²SCAN can give a metal moments that are too large, or that the real one lacks, and can choose the wrong order."], "caution": "The crystal's structure or ground state is in some doubt; see the notes after the results.", "structure": {"cell": {"a": 8.055}, "sites": [["Ba", "8c", 0.25, 0.25, 0.25], ["Mg", "4a", 0, 0, 0], ["Ru", "4b", 0.5, 0.5, 0.5], ["O", "24e", 0.2607, 0, 0]], "relaxed_in": "r²SCAN", "starting_structure": "a calculated one from the Alexandria database"}, "values": {"sites": {"Ba": {"Vzz_1e21_V_per_m2": 0.0}, "Mg": {"Vzz_1e21_V_per_m2": 0.0}, "Ru": {"Vzz_1e21_V_per_m2": 0.0}, "O": {"Vzz_1e21_V_per_m2": 5.53, "asymmetry": 0.0, "Vzz_axis": "along ⟨100⟩ (along its bonds to Mg and Ru)", "isotope": "17O", "quadrupole_coupling_size_MHz": 3.43, "highest_NQR_line_MHz": 1.03}}}, "ground_state": {"method": "r²SCAN", "program": "dft", "energy_above_hull_meV_per_atom": 0, "magnetic_order": "ferromagnetic"}, "notes_on_the_results": {"notes": ["Among the atoms of O, Vzz lies along 3 different directions.", "By Löwdin's projections, O's p orbital along the axis of Vzz holds 1.59 electrons, and the two across it 1.68 each on average. These counts move charge from anions to cations, so they compare only between sites with like neighbours, and to about 0.03 electron. In our tests an imbalance of under 0.2 electron followed the gradient poorly.", "The remaining notes are on the crystal's structure and ground state.", "The Ru ions lie on a symmetry axis and, by a rough count from the net moment, may have their d level partly filled. Uniform strains that split it led to no clearly lower state, but no run started from a Jahn–Teller distortion that alternates from ion to ion. So r²SCAN could have missed a gap that needs such a distortion, or an order of the orbitals or charges.", "The ground state leaves out spin–orbit coupling, which is strong on Ru, and can change or remove the moments, and with them the order and any gap."]}, "run_times": {"this_property": ["r²SCAN single point with electric field gradients (10 atoms, 15×15×15 k-mesh, spin-polarised): 19 s on 16 vCPUs (AMD EPYC).", "r²SCAN single point with electric field gradients (10 atoms, 11×11×11 k-mesh, spin-polarised): 32 s on 4 vCPUs (AMD EPYC).", "r²SCAN single point (10 atoms, 864 k-points, spin-polarised): 32 s on 4 vCPUs (AMD EPYC).", "Together these used 9.3 vCPU-minutes."]}}